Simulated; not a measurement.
{"formula": "Zr2Cu2Al3", "space_group": "Cmcm", "property": "Bader charges", "method": {"name": "r²SCAN, with Bader's analysis of the density", "program": "our DFT code", "known_error": "In our tests on over 100 crystals, our DFT code's and VASP's mean charges of an element differed by 0.01 e in the median, and by about 0.3 e at most, in perchlorates, where our DFT code's match a calculation with all the electrons."}, "notes": ["Sites are numbered by element in the order of the structure's list, and are given only where an element's atoms differ by 0.05 e or more.", "A Bader charge is not an oxidation state: in a salt it's usually smaller, and in an alloy it also counts how the atoms share the space.", "Our own script averages the atoms' charges, and gives any maximum of the density on a bond between two like atoms of a non-metal or metalloid to those atoms.", "Electrons between the atoms, as in an electride, count as an atom's unless the density has a maximum there."], "values": {"mean_charges_e": {"Zr": 1.31, "Cu": -1.47, "Al": 0.11}, "charges_of_unlike_sites_e": {"Zr1": 1.19, "Zr2": 1.42, "Al1": 1.21, "Al2": -0.45}, "mean_basin_volumes_Å3": {"Zr": 16.3, "Cu": 19.1, "Al": 15.6}}, "structure": {"cell": {"a": 4.122, "b": 17.638, "c": 6.476}, "sites": [["Zr", "4c", 0, 0.0372, 0.25], ["Zr", "4c", 0, 0.8422, 0.25], ["Cu", "8f", 0, 0.3008, 0.5487], ["Al", "4c", 0, 0.2113, 0.25], ["Al", "8f", 0, 0.4322, 0.054]], "relaxed_in": "r²SCAN", "starting_structure": "a calculated one from the Alexandria database"}, "ground_state": {"method": "r²SCAN", "program": "our DFT code", "energy_above_hull_meV_per_atom": 108, "magnetic_order": "none"}, "run_times": {"this_property": ["Our DFT code, r²SCAN single point with Bader charges (14 atoms, 360 k-points): 11 s on 16 vCPUs (AMD EPYC)."]}}